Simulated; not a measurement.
{"material": "Rh(111) on AlF₃(10−10) (rhombohedral trifluoride structure)", "family": "metal films on oxides and halides", "design": {"metal": "Rh(111)", "substrate": "AlF3(10-10)"}, "interface": "Rh(111) on AlF₃(10−10) (rhombohedral trifluoride structure)", "metal_structure": "fcc", "model": "A clean film on a clean face, at 0 K. It is strained to a common cell with at least six of its atoms to a layer, and never to a smaller one or a multiple of that, even where the two lattices match, so it usually meets the face at many different sites. The work of adhesion is the work to part them, or twice the metal's surface energy if that is less. The contact angle follows from it by the Young–Dupré equation.", "method": "r²SCAN+rVV10 with PAW at 450 eV, in the DFT code. The learned potential PET-MAD searched for the face's reconstruction and the film's placing, and DFT relaxed the lowest that it found, with the ceramic's lower half held and the film's outer layers rigid. There is no dipole correction. Each material's crystal and surface energy, and an insulator's band edges, were calculated once beforehand, and aren't among this design's timed runs.", "check_against_measurements": {"summary": "The work of adhesion was compared with published wetting, mostly read at second hand (Harding 1970, Ogino 1973, Li 1992, Gladkikh 2015, and others). Nearly all is of liquid drops, whose works were divided by 0.78, the median ratio of the liquids' measured tensions to the calculated surface energies. On 46 pairs, changes were 0.73 J/m² off, against 0.84 for predicting none, but changes of substrate alone were no better than predicting none, and Fe, Co and Ni on silica came out about 1 J/m² too low. So the least change is supported only for a change of metal. A single contact angle, fitted to all pairs, does better, at 0.60. Pairs that reacted in the laboratory were left out, though some are allowed here, such as Ti on MgO. The angle was not scored, and the height and the barrier are unchecked. Three pairs that were found later, on Y₂O₃ and BaTiO₃, were missed by 0.4 to 0.6 J/m², and leave those figures nearly as they are. Only 16 of the listed crystals were compared, so the rest are unchecked, as are films of Sb, Bi and compounds.", "properties": {"work of adhesion": {"bar": "missed, with an error in a change of 0.73 J/m² where at most 0.45 was allowed, and 73% of signs right where 80% were needed", "least_change_taken_as_resolved": "0.8 J/m²"}}, "failed": {"a work of adhesion's change between two substrates": "an error in a change of 0.68 J/m², against a bar of 0.45 and 0.60 for predicting no change"}}, "work_of_adhesion_J_per_m2": 0.26, "work_to_part_J_per_m2": 0.26, "work_to_part_before_sides_relax_J_per_m2": 0.28, "work_to_part_by_PET_MAD_J_per_m2": 0.05, "given_back_as_sides_relax_J_per_m2": {"film": 0.0, "ceramic": 0.02}, "contact_angle_degrees": 155, "metal_surface_energy_J_per_m2": 2.67, "ceramic_surface_energy_mean_of_both_faces_J_per_m2": 1.28, "first_layer_above_highest_ceramic_atom_angstrom": 2.58, "first_layer_to_nearest_ceramic_atom": {"Rh–F": {"least_angstrom": 2.59, "mean_angstrom": 3.39, "film_atoms": 10, "film_atoms_near_the_least": 2, "near_means_within_angstrom": 0.35}, "Rh–Al": {"least_angstrom": 3.94, "mean_angstrom": 4.43, "film_atoms": 10, "film_atoms_near_the_least": 5, "near_means_within_angstrom": 0.35}}, "in_the_top_angstrom_of_a_cell_of_the_bare_face": "2 F", "area_angstrom2": 60.0, "film_principal_strains": [0.0349, -0.0673], "angle_as_laid_between_film_shortest_in_plane_bond_and_face_shortest_repeat_degrees": 27.5, "k_mesh": [5, 2, 1], "electron_barrier_with_HSE06_edges_eV": 2.96, "ceramic_HSE06_gap_on_its_mesh_eV": 10.71, "barrier_range_over_the_middle_atoms_eV": 0.58, "barrier_definition": "The bulk's HSE06 conduction edge, lined up on the electrostatic potential at the slab's middle atoms, less the slab's r²SCAN+rVV10 Fermi level. The range is the span of those atoms' line-ups. That span is between single sites of a thin, relaxed slab, and isn't the mean's error. In 173 test designs the innermost atoms alone moved the mean by at most about 0.25 eV.", "bulk_HSE06_and_r2SCAN_edges_seconds_on_16_CPUs": 45, "crystals": ["AlF₃ is indexed in R-3c, with a = 4.802 Å, c = 12.491 Å, as DFT relaxed it. It started from the Crystallography Open Database's entry 1000467, which PET-MAD relaxed first."], "structure_relaxed_by_PET_MAD": {"cell_angstrom": [[-1.723, 4.482, 0.0], [-11.66, -4.482, 0.0], [0.0, 0.0, 29.365]], "elements": ["F", "F", "F", "Al", "Al", "F", "F", "F", "F", "F", "F", "Al", "Al", "F", "F", "F", "F", "F", "F", "Al", "Al", "F", "F", "F", "F", "F", "F", "Al", "Al", "F", "F", "F", "F", "F", "F", "Al", "Al", "F", "F", "F", "F", "F", "F", "Al", "Al", "F", "F", "F", "Rh", "Rh", "Rh", "Rh", "Rh", "Rh", "Rh", "Rh", "Rh", "Rh", "Rh", "Rh", "Rh", "Rh", "Rh", "Rh", "Rh", "Rh", "Rh", "Rh", "Rh", "Rh", "Rh", "Rh", "Rh", "Rh", "Rh", "Rh", "Rh", "Rh", "Rh", "Rh", "Rh", "Rh", "Rh", "Rh", "Rh", "Rh", "Rh", "Rh"], "positions_angstrom": [[-9.545, -3.097, 5.5], [-5.054, 2.615, 5.503], [-7.877, 0.176, 6.797], [-4.026, -1.445, 6.904], [-11.508, 0.614, 6.903], [-1.625, 1.316, 6.797], [-11.884, -1.04, 6.922], [-5.413, -0.468, 6.921], [-6.192, 1.727, 7.905], [-10.993, -3.19, 7.902], [-3.051, -0.632, 8.058], [-0.953, 2.166, 8.077], [-6.809, -0.006, 8.078], [-10.241, 0.665, 8.059], [-7.124, -1.751, 8.369], [-2.355, 3.25, 8.37], [-1.512, 0.986, 9.309], [-8.015, 0.495, 9.309], [-11.724, -1.414, 9.477], [-7.773, -2.988, 9.477], [-1.943, -0.747, 9.477], [-5.545, -0.08, 9.477], [-4.12, 2.014, 9.749], [-9.263, -2.014, 9.749], [-10.149, 0.208, 10.605], [-3.288, -0.228, 10.603], [-7.016, -2.142, 10.946], [-4.803, 0.742, 10.825], [-10.622, -1.527, 10.824], [-2.541, 3.617, 10.951], [-11.027, -3.26, 11.048], [-6.261, 1.761, 11.044], [-5.419, -0.472, 12.001], [-11.896, -1.04, 12.001], [-4.058, 1.606, 12.256], [-11.57, -4.432, 12.292], [-7.453, 2.263, 12.288], [-9.491, -1.675, 12.252], [-8.046, 0.514, 12.433], [-1.524, 0.95, 12.451], [-2.384, 3.259, 13.509], [-7.138, -1.775, 13.497], [-10.917, -3.604, 13.613], [-8.535, -0.817, 13.369], [-2.781, 1.612, 13.383], [-6.412, 2.082, 13.607], [-3.079, 0.707, 14.715], [-9.35, -0.345, 14.706], [-15.846, 3.404, 17.312], [-13.819, 1.614, 17.305], [-18.183, 2.508, 17.317], [-16.149, 0.71, 17.296], [-20.509, 1.609, 17.308], [-18.488, -0.182, 17.326], [-22.848, 0.724, 17.313], [-20.813, -1.08, 17.322], [-25.177, -0.183, 17.312], [-23.151, -1.98, 17.322], [-14.678, 0.343, 19.49], [-14.369, 3.026, 19.496], [-17.005, -0.56, 19.5], [-16.701, 2.13, 19.493], [-19.336, -1.457, 19.499], [-19.032, 1.232, 19.502], [-21.666, -2.36, 19.493], [-21.364, 0.337, 19.499], [-24.002, -3.25, 19.499], [-23.698, -0.561, 19.501], [-15.228, 1.776, 21.678], [-13.2, -0.016, 21.678], [-17.56, 0.88, 21.678], [-15.532, -0.913, 21.678], [-19.892, -0.016, 21.678], [-17.864, -1.809, 21.678], [-22.223, -0.913, 21.678], [-20.196, -2.705, 21.678], [-24.555, -1.809, 21.678], [-22.528, -3.602, 21.678], [-15.802, 3.27, 23.865], [-13.775, 1.478, 23.865], [-18.134, 2.374, 23.865], [-16.106, 0.581, 23.865], [-20.466, 1.478, 23.865], [-18.438, -0.315, 23.865], [-22.798, 0.581, 23.865], [-20.77, -1.211, 23.865], [-25.13, -0.315, 23.865], [-23.102, -2.108, 23.865]]}, "structure_relaxed_by_DFT": {"cell_angstrom": [[-1.723, 4.482, 0.0], [-11.66, -4.482, 0.0], [0.0, 0.0, 29.365]], "elements": ["F", "F", "F", "Al", "Al", "F", "F", "F", "F", "F", "F", "Al", "Al", "F", "F", "F", "F", "F", "F", "Al", "Al", "F", "F", "F", "F", "F", "F", "Al", "Al", "F", "F", "F", "F", "F", "F", "Al", "Al", "F", "F", "F", "F", "F", "F", "Al", "Al", "F", "F", "F", "Rh", "Rh", "Rh", "Rh", "Rh", "Rh", "Rh", "Rh", "Rh", "Rh", "Rh", "Rh", "Rh", "Rh", "Rh", "Rh", "Rh", "Rh", "Rh", "Rh", "Rh", "Rh", "Rh", "Rh", "Rh", "Rh", "Rh", "Rh", "Rh", "Rh", "Rh", "Rh", "Rh", "Rh", "Rh", "Rh", "Rh", "Rh", "Rh", "Rh"], "positions_angstrom": [[-9.545, -3.097, 5.5], [-5.054, 2.615, 5.503], [-7.877, 0.176, 6.797], [-4.026, -1.445, 6.904], [-11.508, 0.614, 6.903], [-1.625, 1.316, 6.797], [-11.884, -1.04, 6.922], [-5.413, -0.468, 6.921], [-6.192, 1.727, 7.905], [-10.993, -3.19, 7.902], [-3.051, -0.632, 8.058], [-0.953, 2.166, 8.077], [-6.809, -0.006, 8.078], [-10.241, 0.665, 8.059], [-7.124, -1.751, 8.369], [-2.355, 3.25, 8.37], [-1.512, 0.986, 9.309], [-8.015, 0.495, 9.309], [-11.724, -1.414, 9.477], [-7.773, -2.988, 9.477], [-1.943, -0.747, 9.477], [-5.545, -0.08, 9.477], [-4.12, 2.014, 9.749], [-9.263, -2.014, 9.749], [-10.156, 0.206, 10.578], [-3.296, -0.231, 10.579], [-7.007, -2.163, 10.926], [-4.805, 0.744, 10.846], [-10.622, -1.528, 10.844], [-2.546, 3.637, 10.929], [-11.038, -3.256, 11.039], [-6.268, 1.751, 11.046], [-5.429, -0.484, 11.981], [-11.908, -1.033, 11.98], [-4.032, 1.591, 12.25], [-11.581, -4.426, 12.304], [-7.465, 2.256, 12.308], [-9.477, -1.644, 12.238], [-8.054, 0.513, 12.466], [-1.531, 0.953, 12.469], [-2.382, 3.254, 13.472], [-7.155, -1.759, 13.472], [-10.893, -3.58, 13.578], [-8.565, -0.807, 13.424], [-2.785, 1.604, 13.426], [-6.391, 2.093, 13.585], [-3.111, 0.636, 14.696], [-9.502, -0.293, 14.653], [-15.854, 3.393, 17.272], [-13.825, 1.605, 17.271], [-18.19, 2.499, 17.285], [-16.16, 0.7, 17.265], [-20.516, 1.6, 17.266], [-18.498, -0.192, 17.283], [-22.854, 0.711, 17.275], [-20.822, -1.09, 17.278], [-25.187, -0.192, 17.277], [-23.154, -1.991, 17.285], [-14.682, 0.339, 19.455], [-14.374, 3.024, 19.46], [-17.012, -0.559, 19.464], [-16.706, 2.128, 19.458], [-19.341, -1.46, 19.465], [-19.039, 1.232, 19.464], [-21.673, -2.359, 19.457], [-21.37, 0.335, 19.46], [-24.007, -3.25, 19.464], [-23.703, -0.561, 19.466], [-15.229, 1.769, 21.627], [-13.202, -0.024, 21.627], [-17.561, 0.872, 21.627], [-15.534, -0.92, 21.627], [-19.893, -0.024, 21.627], [-17.866, -1.817, 21.627], [-22.225, -0.92, 21.627], [-20.198, -2.713, 21.627], [-24.557, -1.817, 21.627], [-22.529, -3.61, 21.627], [-15.803, 3.262, 23.814], [-13.776, 1.47, 23.814], [-18.135, 2.366, 23.814], [-16.108, 0.573, 23.814], [-20.467, 1.47, 23.814], [-18.44, -0.323, 23.814], [-22.799, 0.573, 23.814], [-20.772, -1.219, 23.814], [-25.131, -0.323, 23.814], [-23.104, -2.116, 23.814]]}, "run_times": ["search of a film's placings with PET-MAD (88 atoms): 50 s on 16 vCPUs (AMD EPYC).", "r²SCAN+rVV10 relaxation of a slab, 5 runs (40 to 88 atoms): 27 to 230 s each on 16 vCPUs (AMD EPYC).", "r²SCAN+rVV10 levels of a slab (88 atoms): 54 s on 16 vCPUs (AMD EPYC)."]}